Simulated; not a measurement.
{"property": "capture of carriers at a defect's level", "host": "Hf₀.₅Zr₀.₅O₂ in hafnia's polar orthorhombic form, with Hf and Zr in alternate (001) planes", "formula": "HfZrO4", "space_group": "Pc", "defect": "N on a site of O next to a vacancy of O", "symbol": "N_O–v_O", "level": "(-2/-3)", "lies_on": "site 2 of O's 4 kinds (2 Hf and 1 Zr at a mean 2.11 Å in the crystal) and site 2 of O's 4 kinds (2 Hf and 1 Zr at a mean 2.11 Å in the crystal)", "method": "Every value is calculated by DFT, and not measured, in our plane-wave PAW DFT code. Each is under its method's name: the screened hybrid HSE06; DD-r²SCAN, which is r²SCAN with a share of 1/ε∞ = 0.205 of unscreened exact exchange; the middle-range hybrid HISS; or plain r²SCAN, whose gap is too narrow. The cell has 144 sites, on r²SCAN's lattice, with one mean-value k-point and smooth cutoffs centred on 510 eV (HSE06 and HISS) and 540 eV (DD-r²SCAN and r²SCAN). Each charge's start came from a search of many sites, shapes and spins in r²SCAN and HSE06, on an earlier build. HSE06 relaxed those starts. To find two states that a downhill path joins, one charge's structure is then given the other charge and relaxed. Each method relaxed both states at those spins, and followed each along the line through the minima, with closed shells kept unpolarised. Lower electronic states were searched for at both minima's structures, and not at the other points. The points take a looser SCF tolerance than the default, which moved a test's energy by under 0.2 meV. Where the carrier leaves its orbital on the defect, the difference of the two curves is extended as a straight line. Levels have Kumagai and Oba's correction (Phys. Rev. B 89, 195205), and count from that method's own band edges. The ions beyond the cell are added, as a second vibration that a point charge displaces, to the relaxation energies, Huang–Rhys factors, light, barriers and cross-sections. Cross-sections follow Alkauskas, Yan and Van de Walle (Phys. Rev. B 90, 075202), on each method's anharmonic curves. All take HSE06's electron–phonon coupling with the bands within 26 meV of the edge, uncorrected for the cell's charge, and a point charge's Sommerfeld factor at HSE06's harmonic mean mass. That analysis is by our own code. There is no spin–orbit coupling, dispersion term, vibrational entropy or narrowing of the gap by vibrations.", "lab_check": {"result": "This kind missed most of the marks that were set before it was compared with measurements. Only its levels passed. The figures are HSE06's, mostly for Si, Ge and GaN, and no gate oxide or silicon nitride was checked.", "levels": "Passed in HSE06 and DD-r²SCAN, and missed in the other two. 55 of 57 were found, and missed by 0.13 eV on average (10% of the gap), and by up to 0.67. DD-r²SCAN's missed by 0.13, HISS's by 0.18 and r²SCAN's by 0.28. Differences within a host missed by 0.14 eV, which is 90% of their mean size, though those over 0.2 eV had the right sign in 93% of pairs. The only three in oxides (Ga₂O₃ and ZnO) were all about 0.4 eV too shallow (34 to 71% of their depth). HSE06's gaps of GaN and AlN are 8% too narrow, and the other hybrids' 5 to 16% too wide. Oxides' gaps may be further off.", "relaxation_energies": "Missed. 20 were too large by 0.17 eV on average (53% of the measured mean), as an offset and not a factor, and the other hybrids' were larger still. In GaN about 0.07 eV of that comes from how the measured ones are defined. Changes within a host were good to 28%, and those over 0.1 eV had the right sign in 96% of pairs. Ten phonon energies were 37% too low, largely as they leave out the ions beyond the cell.", "light": "Missed. All 16 energies were too low, by 0.45 eV on average (17%; DD-r²SCAN's missed by 12% and HISS's by 11%) and by up to 1.3 in ZnO, though changes over 0.2 eV within a host all had the right sign. Ten widths in GaN were within 11% on average, but their order was unreliable.", "cross_sections": "Missed badly. 30 of 44 got a value. The 16 that release under three times their relaxation energy were off by a median factor of 10, and by up to 10⁵. The other 14 were off by a median factor of about 6,000, and by up to 10¹⁰ or more, nearly all too low, as were all 7 at attractive centres.", "barriers": "Missed. The cross-sections' own had a value for only 11, which missed by 0.02 eV on average, or as much as their size. Of the 16 classical barriers on the curves, 8 were under 0.1 eV, and the rest were 0.12 to 2.3 eV. So a high barrier or a small cross-section here doesn't show that the real capture is slow."}, "known_error": "A random sample, of 69 levels of 25 defects, was repeated in HSE06 in a cell about twice as large, at one k-point. In gaps over 2 eV the levels moved by 0.3% of the gap on average, the relaxation energies by 1.5% of their mean and the barriers by 5% of theirs. In narrower gaps those were 1.3%, 7% and 27%, the last mostly in a few cases. Cross-sections typically moved under twofold, but at worst by over 10⁵ (in Ge). By the later, fuller set of those repeats, about one in nine distances between the minima, and one in seven Huang–Rhys factors, moved by 10% or more. Searching 26 crossings in all coordinates changed their barriers by about 20% of their mean, and lowered 5 by over 0.1 eV. In a small cell, VASP's HSE06 repeated 172 sums of the two relaxation energies to 0.3% of their mean in the wider gaps, and to 0.5% in the narrower. In one more it ended in another electronic state, and was 55% higher. A barrier that rests on an extended curve is rough. Searching 61 defects again, with three times the random moves, found a lower state at 7 of their 183 stable charges (4%).", "definitions": "Q is the mass-weighted distance along the straight line from the higher charge's minimum (x = 0) to the lower's (x = 1). A charge's relaxation energy is its energy at the other's structure above its own minimum. Its phonon energy is from the cell's curvature along Q about that minimum, and its Huang–Rhys factor counts the phonons in its relaxation. A barrier on the curves is the least classical energy at which the two states meet, with the carrier at its band's edge. Tunnelling or a crossing off the line can make a real activation energy far lower, and a repulsive centre's field adds to it. Marcus's is (released − λ)²/4λ, for the mean relaxation energy λ, where the two are within twofold. A capture is inverted if it releases more than the final charge's relaxation energy. Light's energies are vertical ones, between the level and that band's edge. They're given where they lie in the gap and both charges keep the carrier on the defect, and don't show that it glows. A width is at half height, for a Gaussian. It takes one vibration along the line for all those in the cell, and so is narrower than they would give wherever soft and stiff ones both take part. A cross-section is for direct capture by many phonons alone, into one final structure, and is the coefficient over √(3kT/m), with the density-of-states mass. It leaves out capture through excited or hydrogen-like states, other vibrations, Auger capture and light, so a real one can be far larger. The carrier is taken to be in its band, though many oxides trap holes by themselves. A host's atom between the sites, with an empty site beside it, has sometimes just swung aside by about 1 Å, with its bonds whole. A small v is a vacancy.", "notes_with_values_in_HSE06_unless_they_name_another_method": ["In this host HSE06 traps a hole with no defect, about 0.35 eV from its band's edge. So a defect binds one only by as much as its level is deeper than that.", "Some of these results are doubtful; see the notes after them."], "band_gap_eV": {"HSE06": 5.62, "DD-r²SCAN": 6.33, "HISS": 6.49, "r²SCAN": 4.47}, "level_above_valence_band_eV": {"HSE06": 5.09, "DD-r²SCAN": 5.56, "HISS": 5.87, "r²SCAN": 4.27}, "distance_between_the_minima_u½Å": {"HSE06": 2.05, "DD-r²SCAN": 2.09, "HISS": 2.13, "r²SCAN": 1.97}, "longest_move_of_an_atom_Å": {"HSE06": 0.1, "DD-r²SCAN": 0.1, "HISS": 0.11, "r²SCAN": 0.1}, "part_of_each_relaxation_energy_from_ions_beyond_the_cell_eV": 0.29, "states": [{"charge": -2, "net_spin_μB": 1, "structure_in_HSE06": "One N lies 0.45 Å from a 3-fold site of O, with 2 Hf at 2.08 to 2.11 Å, 2 Zr at 2.11 to 2.33 Å and 3 O at 2.63 to 2.70 Å. A 3-fold site of O is empty, 2.37 Å from the N.", "relaxation_energy_eV": {"HSE06": 0.71, "DD-r²SCAN": 0.73, "HISS": 0.76, "r²SCAN": 0.64}, "phonon_energy_meV": {"HSE06": 29, "DD-r²SCAN": 29, "HISS": 29, "r²SCAN": 27}, "Huang_Rhys_factor": {"HSE06": 18.0, "DD-r²SCAN": 19.0, "HISS": 20.0, "r²SCAN": 17.0}}, {"charge": -3, "net_spin_μB": 0, "structure_in_HSE06": "One N lies 0.41 Å from a 3-fold site of O, with 2 Hf at 2.07 to 2.11 Å, 2 Zr at 2.08 to 2.36 Å and 2 O at 2.64 to 2.65 Å. A 3-fold site of O is empty, 2.40 Å from the N. Of the host's other atoms, these have drawn together: Hf–Zr from 3.72 to 3.06 Å. Of the host's other atoms, these have drawn apart: O–Zr from 2.15 to 2.80 Å.", "relaxation_energy_eV": {"HSE06": 0.66, "DD-r²SCAN": 0.68, "HISS": 0.72, "r²SCAN": 0.58}, "phonon_energy_meV": {"HSE06": 28, "DD-r²SCAN": 28, "HISS": 29, "r²SCAN": 27}, "Huang_Rhys_factor": {"HSE06": 17.0, "DD-r²SCAN": 17.0, "HISS": 18.0, "r²SCAN": 14.0}}], "electron_capture": {"reaction": "N_O–v_O(-2) + e⁻ → N_O–v_O(-3)", "centre": "repulsive", "energy_released_eV": {"HSE06": 0.53, "DD-r²SCAN": 0.77, "HISS": 0.63, "r²SCAN": 0.2}, "barrier_on_the_curves_eV": {"HSE06": 0.01, "DD-r²SCAN": 0.0, "HISS": 0.0, "r²SCAN": 0.07}, "Marcus's_barrier_eV": {"HSE06": 0.01, "DD-r²SCAN": 0.0, "HISS": 0.0, "r²SCAN": 0.07}, "emitted_light_eV": {"DD-r²SCAN": 0.09}, "absorbed_light_that_frees_the_carrier_eV": {"HSE06": 1.24, "DD-r²SCAN": 1.5, "HISS": 1.39, "r²SCAN": 0.84}, "direct_multiphonon_cross_section_at_300_K_cm²": {"HSE06": 1e-18, "DD-r²SCAN": 1.3e-18, "HISS": 1.2e-18, "r²SCAN": 8.8e-20}, "its_range_among_the_hybrids_in_decades": 0.1, "in_HSE06": {"coupling_eV_per_u½Å": 0.015, "coupling_taken_at": "N_O–v_O(-3)", "Sommerfeld_factor_at_300_K": 0.0004, "coefficient_at_300_K_cm³_per_s": 8.7e-12, "cross_section_cm²": {"150 K": 1.1e-19, "450 K": 2.6e-18}, "its_activation_energy_near_300_K_eV": 0.07}}, "hole_capture": {"reaction": "N_O–v_O(-3) + h⁺ → N_O–v_O(-2)", "centre": "attractive", "energy_released_eV": {"HSE06": 5.09, "DD-r²SCAN": 5.56, "HISS": 5.87, "r²SCAN": 4.27}, "barrier_on_the_curves_eV": {"HSE06": "over 2.5", "DD-r²SCAN": "over 2.5", "HISS": "over 2.5", "r²SCAN": "over 2.5"}, "Marcus's_barrier_eV": {"HSE06": "over 2.5", "DD-r²SCAN": "over 2.5", "HISS": "over 2.5", "r²SCAN": "over 2.5"}, "emitted_light_eV": {"HSE06": 4.38, "DD-r²SCAN": 4.84, "HISS": 5.1, "r²SCAN": 3.63}, "its_width_at_0_K_eV": {"HSE06": 0.45, "DD-r²SCAN": 0.45, "HISS": 0.46, "r²SCAN": 0.44}, "absorbed_light_that_frees_the_carrier_eV": {"DD-r²SCAN": 6.24}, "doubts_on_the_cross_section": "In HSE06 the capture releases over three times its relaxation energy, where one vibration gives far too little, and other routes usually take over. An attractive centre often captures much faster through its hydrogen-like states.", "direct_multiphonon_cross_section_at_300_K_cm²": {"HSE06": "under 1e-24", "DD-r²SCAN": "under 1e-24", "HISS": "under 1e-24", "r²SCAN": "under 1e-24"}, "in_HSE06": {"coupling_eV_per_u½Å": 0.0079, "coupling_taken_at": "N_O–v_O(-2)", "Sommerfeld_factor_at_300_K": 27.0}}, "agreement_between_methods": {"the_level_lies": {"in the gap's upper half": "HSE06, DD-r²SCAN, HISS and r²SCAN"}, "the_lower_barrier_on_the_curves_is": {"the electron's": "HSE06, DD-r²SCAN, HISS and r²SCAN"}, "the_electron's_capture_is": {"not inverted": "HSE06, HISS and r²SCAN", "inverted": "DD-r²SCAN"}, "the_hole's_capture_is": {"inverted": "HSE06, DD-r²SCAN, HISS and r²SCAN"}, "range_of_λ_among_the_hybrids_as_percent_of_its_mean": 8}, "atoms_in_HSE06": {"orbital_that_takes_the_carrier": "By Löwdin's projections at x = 0.5 and one k-point, which can make like atoms differ, it has 25% on Zr1 (mostly d), 17% on Hf1 (mostly d), 10% on Zr3 (mostly d), 9% on Zr4 (mostly d) and 8% on Hf3 (mostly d), and 3% on the half of the atoms that is furthest from the defect.", "bonds_and_near_distances_that_change_most_Å_from_-2_to_-3": ["O5–Hf4 2.987 → 2.878", "O9–Zr3 2.217 → 2.314", "Hf3–Hf1 3.705 → 3.611", "Hf1–Zr1 3.155 → 3.064", "Zr1–O7 2.766 → 2.855", "Hf1–O6 2.295 → 2.383", "O8–Zr1 2.734 → 2.803", "Hf1–O3 2.173 → 2.240", "Hf3–Zr1 3.301 → 3.260"], "shortest_distances_between_a_vacancy's_neighbours_Å": ["Hf–Zr 3.15 → 3.06 (3.72 in the perfect crystal)", "Hf–Zr 3.30 → 3.26 (3.43 in the perfect crystal)", "Hf–Hf 3.71 → 3.61 (3.77 in the perfect crystal)"], "columns": "atom | place at x = 0, in Å from the defect's middle | move to x = 1, in Å | moments at x = 0 and 1, in μB | Bader charges likewise", "nearest_atoms": ["N1 | 1.16 0.23 -0.12 | 0.03 0.02 0.02 | 0.03 0.00 | -1.80 -1.80", "Zr1 | -0.48 -0.90 -1.32 | -0.03 0.04 0.02 | 0.28 0.00 | 1.80 1.70", "Hf1 | -0.32 1.42 0.81 | -0.05 -0.05 -0.01 | 0.16 0.00 | 2.31 2.17", "Hf2 | 2.31 -1.24 0.78 | -0.01 0.00 -0.01 | 0.02 0.00 | 2.71 2.71", "Zr2 | 1.96 1.39 -1.69 | -0.03 0.00 0.01 | 0.02 0.00 | 2.67 2.65", "Hf3 | -2.90 -1.23 0.90 | 0.03 0.00 0.02 | 0.06 0.00 | 2.45 2.32", "O1 | -1.84 -2.46 -0.42 | 0.00 0.00 -0.02 | 0.01 0.00 | -1.42 -1.42", "O2 | 0.79 -2.35 -0.44 | 0.02 0.01 -0.02 | 0.01 0.00 | -1.39 -1.40", "O3 | 0.77 2.84 -0.43 | 0.01 0.02 0.01 | 0.01 0.00 | -1.40 -1.41", "O4 | -3.74 0.45 0.16 | 0.01 0.00 0.04 | 0.00 0.00 | -1.40 -1.40", "O5 | 0.37 0.37 -2.69 | 0.05 -0.06 -0.05 | 0.02 0.00 | -1.37 -1.38", "Zr3 | -3.13 1.39 -1.65 | 0.07 -0.04 0.05 | 0.08 0.00 | 2.66 2.56", "O6 | 0.99 2.81 2.08 | -0.01 0.03 0.01 | 0.00 0.00 | -1.38 -1.38", "Zr4 | -0.61 -1.23 3.33 | -0.01 0.00 -0.04 | 0.08 0.00 | 2.68 2.60", "O7 | 1.12 -2.36 -3.04 | 0.02 -0.03 -0.02 | 0.00 0.00 | -1.37 -1.36", "O8 | -1.69 -2.68 -3.00 | -0.02 -0.03 -0.02 | 0.00 0.00 | -1.39 -1.38", "Hf4 | 2.36 -1.23 -4.24 | 0.00 0.02 0.01 | 0.00 0.00 | 2.77 2.77", "O9 | -4.23 2.79 -2.97 | 0.00 0.01 0.00 | 0.00 0.00 | -1.40 -1.40"]}, "curves_in_HSE06": {"columns": "x | Q in u½Å | the cell's energy in eV above its own minimum, of N_O–v_O(-2) | of N_O–v_O(-3). Brackets mark a point that the curve leaves out, as one charge's electrons are changing their state there or before it, and a dash one that wasn't obtained.", "points": ["-3.60 | -7.37 | 3.974 | –", "-1.93 | -3.94 | 1.185 | –", "-1.23 | -2.51 | 0.587 | (1.492)", "-0.58 | -1.19 | 0.136 | 0.876", "0.00 | 0.00 | 0.000 | 0.375", "0.25 | 0.51 | 0.026 | 0.215", "0.50 | 1.02 | 0.104 | 0.098", "0.75 | 1.53 | 0.236 | 0.025", "1.00 | 2.05 | 0.422 | 0.000", "1.59 | 3.26 | 1.087 | 0.148", "2.19 | 4.48 | 2.080 | 0.610", "2.79 | 5.70 | 3.411 | 1.408", "3.40 | 6.96 | 5.156 | 2.608"]}, "host_crystal": {"primitive_cell_Å": ["0.0000 5.0511 0.0000", "-0.0077 0.0000 5.0781", "5.2654 0.0000 -0.0080"], "supercell_matrix": [[-2, 1, -1], [1, -2, -1], [-1, -2, 1]], "nearest_image_Å": 12.5, "means_over_directions_in_r²SCAN": {"optical_permittivity": 4.88, "static_permittivity": 23.6, "mean_longitudinal_optical_phonon_meV": 83}, "masses_of_one_band_and_valley_in_HSE06": {"electron": {"density_of_states": 1.8, "harmonic_mean": 1.8}, "hole": {"density_of_states": 2.5, "harmonic_mean": 1.7}}}, "notes_on_the_results": {"notes_with_values_in_HSE06_unless_they_name_another_method": ["This N_O–v_O(-2) lies 0.25 eV above the lowest that was found at that charge, which lies on site 3 of O's 4 kinds (2 Hf and 2 Zr at a mean 2.19 Å in the crystal) and site 4 of O's 4 kinds (2 Hf and 2 Zr at a mean 2.19 Å in the crystal). The level between the two charges' lowest states, which needs a change of site, is at 5.34 eV from the valence band's edge.", "In the search for starts this pair at -2 and -3 lay above its separated parts at every Fermi level, so there it isn't bound, and would last only while they can't move."]}, "run_times": ["HSE06 relaxation and search for lower electronic states in our DFT code, 4 runs (143 atoms): 34 to 39 s each on one H100.", "HSE06 in our DFT code: both charges' relaxations, the points of both curves, and the searches for lower electronic states (143 atoms): 255 s on one H100.", "HSE06 relaxation of the perfect supercell, and band edges in the primitive cell, in our DFT code (144 atoms): 24 s on one H200.", "HSE06 electron–phonon couplings with the band edges in our DFT code (143 atoms): 147 s on one H100.", "DD-r²SCAN in our DFT code: both charges' relaxations, the points of both curves, and the searches for lower electronic states (143 atoms): 307 s on one H100.", "DD-r²SCAN relaxation of the perfect supercell, and band edges in the primitive cell, in our DFT code (144 atoms): 24 s on one H200.", "HISS in our DFT code: both charges' relaxations, the points of both curves, and the searches for lower electronic states (143 atoms): 317 s on one H100.", "HISS relaxation of the perfect supercell, and band edges in the primitive cell, in our DFT code (144 atoms): 34 s on one H200.", "r²SCAN in our DFT code: both charges' relaxations, the points of both curves, and the searches for lower electronic states (143 atoms): 1,575 s on 32 vCPUs (AMD EPYC 9755).", "r²SCAN relaxation of the perfect supercell, and band edges in the primitive cell, in our DFT code (144 atoms): 17 s on 32 vCPUs (AMD EPYC)."]}